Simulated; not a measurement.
{"material": "amorphous SiO₂/largely crystalline HfO₂ with an oxide layer of 50% Ge and 50% Lu", "family": "dipole layers between amorphous silica and largely crystalline hafnia", "design": {"dopant": "Ge", "codopant": "Lu", "share": 50}, "added_cations_1e14_per_cm2": {"Ge": 3.63, "Lu": 3.63}, "method": "Learned potentials made this structure. NEP89 quenched the two films, and PET-MAD relaxed them, and then, with every mass set to 25 u, melted the middle of the stack at 5000 K, held it at 3200 K for 4.5 ps, cooled it to 1400 K in 9 ps and then to 100 K, and relaxed it. r²SCAN at 500 eV (PAW, Γ point, dipole correction) then relaxed it for up to 12 steps, towards 0.12 eV/Å. Atoms tagged 0 stayed where the potentials put them, and those tagged 2 moved as one body. The undoped stacks' and crystalline oxides' values were calculated beforehand in the DFT code, with the same PAW files. A threshold shift is the vacuum step of a blank, which is the same stack with a layer of HfO₂, less this stack's.", "check_against_measurements": "This method missed its check: for six elements, differences between mean shifts were 0.32 V off, where 0.25 was allowed and predicting no change gives 0.44. That supports a large change's direction, and not its size. The other quantities are unchecked. No measured shift was compared for Ge. No measured shift was compared for Lu.", "limits": "There is no silicon channel, gate metal or fixed charge, and the layer was put at the interface by hand. The potentials have no explicit long-range electrostatics. PET-MAD's energies favour large dipoles more than r²SCAN's do, so it probably exaggerates differences between layers. The slab's free faces can set its gap. The melt's height is fixed by an assumed volume for each oxide, which the added thickness mostly repeats.", "note": "This is one small glass. Its step scatters from glass to glass by 0.6 to 1.2 V, depending on the layer, so only the mean of many is a prediction. A state's shares are as the DFT code divides it among the atoms, and another division would give other shares.", "zero_of_the_shifts": "The blank only adds HfO₂ to HfO₂, which should shift nothing, yet its vacuum step lies 0.26 ± 0.05 V from that of the stack with no layer, for an unknown cause. So the zero of these shifts is unsure by about that much, and those from the blank were mostly more negative than the measured ones. This layer's mean shift is negative from the blank and positive from the stack with no layer, so the calculation doesn't show which way it moves a threshold.", "threshold_shift_of_all_cells_V": {"mean": -0.124, "standard_error": 0.075, "cells": 124, "mean_from_the_stack_with_no_layer": 0.142}, "r2SCAN": {"vacuum_step_hafnia_less_silica_eV": -0.83, "slab_gap_eV": 3.503, "highest_filled_state_shares": {"O": 0.86, "Si": 0.01, "Hf": 0.02, "Lu": 0.12, "Ge": 0.0}, "lowest_empty_state_shares": {"O": 0.62, "Si": 0.06, "Hf": 0.04, "Lu": 0.07, "Ge": 0.21}, "threshold_shift_V": -0.789, "largest_force_left_eV_per_angstrom": 0.655, "dopants": {"Ge": {"effective_coordination_number": 3.97, "oxygen_bond_angstrom": 1.746, "share_of_its_oxygens_on_Si": 0.67, "share_of_its_oxygens_on_Hf": 0.2}, "Lu": {"effective_coordination_number": 5.19, "oxygen_bond_angstrom": 2.164, "share_of_its_oxygens_on_Si": 0.35, "share_of_its_oxygens_on_Hf": 0.65}}, "Si_O_Si_bridges": 38, "oxygens_on_one_Si": 21, "O_O_bonds": 0}, "structure_from_the_learned_potentials": {"cell_angstrom": [10.5, 10.5, 30.0], "elements": "O O O O O O Si Si O Si Si O Si Si O O O Si O O O O O Si O Si O O O O O O Si O O Si Si Si O Si O O O O Si O O O Si O O Si Si Si O Si O O O Si O Si O O O Si O O O Si O O O Hf O Hf O O Hf O O O O O Hf Hf O O O O O O Hf O Hf O O O O Hf O O O O O O Hf Hf Hf Hf O O Hf O O O Hf Hf O O O Hf O O O Hf Hf Hf O Hf O O O Hf Hf O O Hf O O O O O Hf O Lu Ge O O O O O O Lu Lu O Lu O O O O Ge Ge O O Ge", "tags": "0100101101011100000011111000011001011101100101010000111000100011111111112112211222121222121121121111222111121211222221222121222221211211121121111111111111111111111111", "positions_angstrom": [[6.141, 8.973, 7.78], [10.5, 3.452, 12.647], [9.391, 1.949, 9.539], [10.166, 5.298, 6.733], [0.846, 7.751, 10.353], [6.963, 2.756, 8.892], [8.344, 3.207, 9.662], [10.463, 0.441, 15.973], [1.742, 6.793, 5.961], [4.695, 8.544, 10.762], [8.683, 5.002, 7.34], [8.77, 0.246, 11.619], [8.862, 3.368, 12.715], [6.56, 9.511, 15.168], [5.403, 3.307, 6.934], [3.148, 7.397, 8.138], [1.824, 9.548, 8.462], [3.17, 6.574, 6.734], [3.683, 3.306, 8.912], [4.172, 9.455, 9.529], [3.958, 9.146, 12.11], [6.24, 0.928, 12.263], [6.918, 7.02, 13.199], [3.324, 3.347, 10.513], [4.27, 6.992, 10.653], [0.199, 6.823, 6.484], [8.494, 9.266, 7.056], [4.538, 7.1, 6.005], [6.724, 8.22, 5.484], [3.431, 1.979, 11.302], [1.85, 5.505, 12.897], [7.877, 6.436, 7.118], [0.592, 8.653, 9.05], [1.827, 3.994, 10.745], [10.077, 9.801, 9.533], [9.019, 0.401, 10.024], [10.235, 7.26, 11.423], [6.878, 4.078, 19.59], [7.638, 0.006, 9.294], [7.188, 7.286, 11.592], [6.923, 2.88, 16.525], [3.407, 5.007, 6.985], [8.854, 4.558, 8.913], [10.301, 5.655, 11.409], [5.357, 8.448, 6.422], [5.465, 4.385, 13.911], [4.016, 9.436, 6.765], [2.311, 4.692, 15.282], [8.147, 7.855, 6.274], [7.968, 3.675, 6.654], [6.979, 1.038, 6.946], [7.304, 10.127, 7.767], [2.199, 5.989, 14.394], [5.148, 5.642, 10.387], [7.587, 9.977, 13.981], [4.506, 4.257, 7.901], [0.11, 7.644, 7.886], [5.345, 5.358, 8.814], [5.123, 0.314, 18.975], [3.329, 9.028, 8.213], [9.567, 7.525, 5.506], [6.842, 2.643, 7.282], [8.173, 3.468, 11.246], [0.066, 8.053, 12.766], [2.356, 9.418, 14.099], [7.706, 0.636, 12.805], [4.408, 4.43, 11.118], [1.755, 2.894, 18.573], [8.683, 7.607, 11.118], [0.915, 4.599, 11.92], [1.222, 1.446, 15.813], [4.314, 1.88, 14.664], [10.431, 3.664, 24.514], [1.677, 3.215, 16.527], [6.788, 5.265, 18.314], [10.429, 10.354, 22.989], [5.18, 9.236, 22.701], [6.489, 0.206, 16.293], [5.13, 6.758, 20.363], [5.179, 6.514, 22.502], [5.18, 3.984, 22.692], [6.927, 3.664, 24.511], [6.879, 5.27, 20.772], [8.679, 9.239, 22.696], [5.169, 1.667, 20.463], [6.929, 5.102, 22.982], [10.432, 6.47, 24.454], [10.427, 1.22, 24.465], [7.959, 0.805, 18.558], [1.678, 9.234, 22.697], [4.384, 5.956, 18.626], [1.146, 7.094, 15.019], [1.678, 7.762, 24.086], [3.379, 2.675, 20.52], [8.648, 1.67, 20.401], [8.68, 3.989, 22.7], [5.045, 9.508, 14.458], [3.448, 0.167, 20.923], [8.334, 3.432, 18.987], [3.502, 9.457, 19.309], [5.187, 1.263, 22.504], [8.679, 6.516, 22.499], [3.426, 8.91, 24.516], [6.992, 0.14, 20.859], [6.889, 5.538, 15.721], [6.74, 8.191, 16.019], [5.124, 3.287, 15.574], [1.679, 2.515, 24.09], [8.823, 6.926, 20.285], [5.179, 7.763, 24.088], [9.233, 5.981, 18.585], [6.971, 2.724, 20.816], [10.431, 5.1, 22.982], [3.43, 6.467, 24.458], [1.684, 6.511, 22.5], [10.428, 8.911, 24.513], [3.429, 10.348, 22.988], [1.763, 6.77, 20.385], [6.928, 6.47, 24.457], [6.93, 8.912, 24.514], [8.68, 1.269, 22.505], [1.667, 1.574, 20.359], [1.681, 3.982, 22.696], [8.363, 2.008, 13.432], [3.43, 3.661, 24.513], [3.43, 5.1, 22.983], [8.678, 7.766, 24.084], [5.181, 2.516, 24.087], [3.432, 1.219, 24.457], [6.874, 9.48, 19.225], [1.675, 1.262, 22.507], [6.895, 7.849, 20.506], [3.671, 6.847, 14.282], [6.93, 10.354, 22.989], [0.201, 9.366, 19.078], [0.053, 7.929, 20.581], [3.551, 7.973, 20.703], [8.68, 2.516, 24.091], [9.158, 1.418, 16.05], [10.432, 5.469, 20.902], [6.934, 1.222, 24.465], [1.788, 5.427, 18.926], [10.3, 9.939, 14.686], [3.441, 4.195, 19.065], [10.452, 9.962, 17.218], [8.387, 4.67, 17.01], [0.78, 8.618, 14.211], [3.774, 3.602, 17.032], [10.417, 2.634, 20.502], [1.884, 0.206, 18.939], [6.647, 5.909, 10.932], [1.883, 8.212, 18.838], [10.321, 0.159, 20.654], [4.306, 0.93, 12.806], [5.752, 6.694, 17.166], [8.711, 8.681, 18.985], [0.008, 4.287, 19.128], [6.286, 8.542, 11.082], [5.243, 8.313, 18.634], [5.406, 3.377, 19.221], [10.417, 3.996, 16.89], [7.661, 1.332, 16.898], [6.851, 5.43, 13.97], [3.5, 5.363, 20.889], [8.378, 4.632, 13.626], [3.804, 8.508, 13.78]]}, "structure_after_r2SCAN": {"cell_angstrom": [10.5, 10.5, 30.0], "elements": "O O O O O O Si Si O Si Si O Si Si O O O Si O O O O O Si O Si O O O O O O Si O O Si Si Si O Si O O O O Si O O O Si O O Si Si Si O Si O O O Si O Si O O O Si O O O Si O O O Hf O Hf O O Hf O O O O O Hf Hf O O O O O O Hf O Hf O O O O Hf O O O O O O Hf Hf Hf Hf O O Hf O O O Hf Hf O O O Hf O O O Hf Hf Hf O Hf O O O Hf Hf O O Hf O O O O O Hf O Lu Ge O O O O O O Lu Lu O Lu O O O O Ge Ge O O Ge", "tags": "0100101101011100000011111000011001011101100101010000111000100011111111112112211222121222121121121111222111121211222221222121222221211211121121111111111111111111111111", "positions_angstrom": [[6.141, 8.973, 7.78], [10.628, 3.429, 12.58], [9.391, 1.949, 9.539], [10.166, 5.298, 6.733], [0.912, 7.799, 10.37], [6.963, 2.756, 8.892], [8.352, 3.21, 9.664], [10.888, 0.57, 16.01], [1.742, 6.793, 5.961], [4.79, 8.575, 10.751], [8.683, 5.002, 7.34], [8.802, 0.317, 11.62], [8.997, 3.457, 12.682], [6.629, 9.987, 15.224], [5.403, 3.307, 6.934], [3.148, 7.397, 8.138], [1.824, 9.548, 8.462], [3.17, 6.574, 6.734], [3.683, 3.306, 8.912], [4.172, 9.455, 9.529], [4.163, 9.246, 12.118], [6.304, 1.112, 12.257], [7.126, 7.157, 13.194], [3.374, 3.392, 10.517], [4.346, 7.02, 10.671], [0.199, 6.823, 6.484], [8.494, 9.266, 7.056], [4.538, 7.1, 6.005], [6.724, 8.22, 5.484], [3.385, 2.003, 11.274], [2.027, 5.394, 13.07], [7.877, 6.436, 7.118], [0.592, 8.653, 9.05], [1.937, 4.141, 10.754], [10.077, 9.801, 9.533], [9.025, 0.407, 10.02], [10.339, 7.32, 11.485], [7.56, 4.271, 19.667], [7.638, 0.006, 9.294], [7.295, 7.324, 11.57], [7.59, 3.27, 16.636], [3.407, 5.007, 6.985], [8.854, 4.558, 8.913], [10.469, 5.731, 11.554], [5.357, 8.448, 6.422], [5.975, 4.864, 14.698], [4.016, 9.436, 6.765], [2.792, 4.9, 15.495], [8.147, 7.855, 6.274], [7.968, 3.675, 6.654], [6.979, 1.038, 6.946], [7.304, 10.127, 7.767], [2.495, 6.061, 14.47], [5.217, 5.661, 10.402], [7.666, 10.183, 13.996], [4.506, 4.257, 7.901], [0.11, 7.644, 7.886], [5.345, 5.358, 8.814], [5.82, 0.453, 19.064], [3.329, 9.028, 8.213], [9.567, 7.525, 5.506], [6.842, 2.643, 7.282], [8.241, 3.526, 11.242], [0.122, 8.141, 12.828], [2.492, 9.521, 14.018], [7.768, 0.798, 12.791], [4.526, 4.409, 11.128], [2.379, 3.026, 18.65], [8.796, 7.607, 11.089], [1.064, 4.642, 12.005], [1.628, 1.583, 15.72], [4.508, 2.236, 14.553], [11.154, 3.888, 24.602], [2.241, 3.266, 16.582], [7.456, 5.483, 18.401], [11.153, 10.578, 23.077], [5.903, 9.46, 22.79], [6.683, 0.969, 16.068], [5.846, 6.903, 20.429], [5.902, 6.738, 22.591], [5.904, 4.208, 22.781], [7.651, 3.889, 24.6], [7.561, 5.454, 20.855], [9.403, 9.463, 22.784], [5.86, 1.847, 20.543], [7.653, 5.327, 23.071], [11.155, 6.694, 24.542], [11.151, 1.445, 24.554], [8.48, 0.998, 18.541], [2.402, 9.458, 22.785], [5.026, 6.098, 18.653], [1.394, 7.152, 15.032], [2.402, 7.986, 24.174], [4.066, 2.853, 20.582], [9.318, 1.882, 20.487], [9.404, 4.213, 22.788], [5.115, 9.812, 14.525], [4.163, 0.363, 21.009], [9.02, 3.632, 19.107], [4.209, 9.615, 19.424], [5.911, 1.487, 22.593], [9.403, 6.74, 22.588], [4.15, 9.134, 24.604], [7.729, 0.35, 20.941], [8.007, 6.303, 15.791], [6.783, 8.806, 16.268], [5.646, 3.188, 15.721], [2.403, 2.739, 24.179], [9.552, 7.144, 20.404], [5.902, 7.987, 24.177], [9.941, 6.193, 18.705], [7.645, 2.92, 20.915], [11.155, 5.325, 23.071], [4.154, 6.691, 24.546], [2.407, 6.735, 22.588], [11.151, 9.135, 24.601], [4.153, 10.572, 23.076], [2.476, 6.948, 20.465], [7.652, 6.695, 24.545], [7.653, 9.136, 24.603], [9.404, 1.493, 22.593], [2.342, 1.756, 20.438], [2.405, 4.206, 22.784], [8.435, 2.149, 13.448], [4.154, 3.886, 24.601], [4.154, 5.324, 23.071], [9.402, 7.99, 24.173], [5.904, 2.741, 24.175], [4.156, 1.444, 24.546], [7.578, 9.629, 19.368], [2.399, 1.486, 22.596], [7.609, 8.035, 20.66], [3.889, 6.997, 14.196], [7.653, 10.578, 23.078], [0.924, 9.552, 19.154], [0.79, 8.144, 20.675], [4.264, 8.14, 20.8], [9.403, 2.74, 24.18], [9.554, 1.5, 15.986], [11.146, 5.684, 20.996], [7.657, 1.446, 24.553], [2.476, 5.581, 19.024], [10.536, 9.936, 14.869], [4.1, 4.344, 19.12], [11.031, 10.257, 17.363], [9.091, 4.982, 17.107], [0.964, 8.657, 14.233], [4.363, 3.545, 17.126], [11.096, 2.827, 20.634], [2.604, 0.366, 19.031], [6.715, 5.951, 10.937], [2.599, 8.371, 18.902], [11.028, 0.363, 20.707], [4.357, 1.09, 12.829], [6.344, 6.886, 17.219], [9.414, 8.883, 19.107], [0.686, 4.454, 19.235], [6.392, 8.567, 11.02], [5.968, 8.409, 18.801], [6.098, 3.55, 19.288], [11.021, 4.068, 17.011], [8.142, 1.65, 16.941], [7.409, 5.768, 14.24], [4.23, 5.541, 20.957], [8.65, 4.764, 13.575], [3.992, 8.677, 13.794]]}, "run_times": ["melt and quench of 2 cells with the learned potential PET-MAD, 64 runs (166 atoms): 2,081 to 5,269 s each on 4 vCPUs (AMD EPYC, Intel Xeon).", "r²SCAN relaxation, 128 runs (166 atoms): 111 to 739 s each on 16 vCPUs (AMD EPYC, Intel Xeon).", "HSE06 single point, 4 runs (166 atoms): 415 to 2,049 s each on 16 vCPUs (AMD EPYC, Intel Xeon)."]}